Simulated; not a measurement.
{"formula": "Cs3Tm(PO4)2", "space_group": "P-3m1", "property": "refractive index and optical absorption", "method": {"name": "r²SCAN by independent particles, moved to HSE06's gap, without excitons, local fields, phonons or spin–orbit coupling", "program": "our DFT code", "known_error": "We have no test with 4f electrons held in the core, and in our tests on 54 other crystals with direct gaps over 1.2 eV, it missed the refractive index measured below the gap by 3% on average."}, "notes": ["The 4f electrons of Tm are held in the core, so every transition from or to them is missing, and the real crystal can absorb light below these onsets.", "The onsets share the error of HSE06's gap. In our tests on 19 crystals other than halides to which it gave over 6 eV, HSE06 missed the measured gap, mostly an edge of absorption, by 0.65 eV on average, and was usually too narrow.", "Coordinates of k are in the reciprocal axes of the conventional cell.", "The remaining notes are on the crystal's structure and ground state.", "Tm is calculated as trivalent, with its 4f electrons held in the core, so their moment and levels are left out. Its PAW file is pslibrary's, regenerated with an added f projector that was set by agreement with VASP.", "Tm's empty 4f level may really lie below the conduction band, and narrow the gap.", "The gap in r²SCAN is usually too narrow, unless a real 4f level lies inside it."], "values": {"refractive_index_at_long_wavelengths": 1.68, "electronic_permittivity": 2.82, "refractive_index_at_589_nm": 1.7, "refractive_index_at_589_nm_by_polarisation": {"across c": 1.7, "along c": 1.68}, "birefringence_at_long_wavelengths": 0.027, "birefringence_at_589_nm": 0.028, "abbe_number": 65, "onset_of_direct_absorption_at_1_per_μm_eV": 7.26, "onset_above_band_gap_eV": 0.57, "onset_of_direct_absorption_at_10_per_μm_eV": 7.6, "direct_absorption_at_589_nm_per_μm": 0, "efficiency_of_an_ideal_solar_cell_0.5_μm_thick_by_direct_absorption_percent": 0.0}, "structure": {"cell": {"a": 5.724, "c": 8.569}, "sites": [["Cs", "1a", 0, 0, 0], ["Cs", "2d", "1/3", "2/3", 0.2279], ["Tm", "1b", 0, 0, 0.5], ["P", "2d", "1/3", "2/3", 0.704], ["O", "2d", "1/3", "2/3", 0.8822], ["O", "6i", 0.1856, 0.8144, 0.6439]], "relaxed_in": "r²SCAN", "starting_structure": "a guess, made by putting other elements into another crystal's structure, and relaxing or resizing it with learned potentials"}, "ground_state": {"method": "r²SCAN", "program": "our DFT code", "energy_above_hull_meV_per_atom": 0, "magnetic_order_without_4f_moments": "none"}, "notes_on_the_results": {"notes": ["Every transition is moved up by 0.98 eV, which makes the least direct gap 6.86 eV, as in HSE06. The band gap in HSE06 is 6.69 eV, and without phonons nothing is absorbed between the two.", "The transition across r²SCAN's least direct gap, at a point near k = (0, 0, 0.07), is weak: its Kane energy 2|p|²/m is 0.07 eV, as a mean over polarisations (0.11 across c and 0.00 along c). That is summed over the 2 transitions within about 0.03 eV of the lowest. The first transition at that point whose mean Kane energy is 1 eV or more lies 0.65 eV higher.", "Direct absorption that is under 1 per μm, but can still matter in a thick piece, begins at the least direct gap of 6.86 eV.", "Some polarisation reaches 1 per μm at 7.17 eV, and at 7.40 eV all of them do, a spread of 0.23 eV. By axis, it is first reached at 7.17 eV across c and 7.40 eV along c.", "Up to 14 eV, the mean ε₂, smoothed by 0.1 eV, has peaks of 3.1 at 9.9 eV, 2.9 at 10.7 eV and 2.4 at 13.2 eV."]}, "run_times": {"this_property": ["Our DFT code, HSE06 single point with band energies (14 atoms, 36 k-points, bands at 4 k-points): 64 s on 16 vCPUs (Intel Xeon).", "Our DFT code, r²SCAN single point with independent-particle optics (14 atoms, 100 k-points, 106 bands, k·p interpolation between the k-points): 60 s on 4 vCPUs (Intel Xeon).", "Our DFT code, r²SCAN single point with independent-particle optics (14 atoms, 100 k-points, 1 k-point for the optics, 38 empty bands): 20 s on 4 vCPUs (Intel Xeon).", "Together these used 22 vCPU-minutes."]}}